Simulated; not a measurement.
{"formula": "SbOCl", "space_group": "C2/m", "property": "refractive index and optical absorption", "method": {"name": "r²SCAN+rVV10 by independent particles, moved to HSE06's gap, without excitons, local fields, phonons or spin–orbit coupling", "program": "dft", "known_error": "In our tests on 54 crystals with direct gaps over 1.2 eV, it missed the refractive index measured below the gap by 3% on average, while Abbe numbers were about a quarter too high, and absorption near the edge was often only half the measured."}, "notes": ["Local fields would lower the index and the absorption most for light polarised perpendicular to its chains. If p, d or f levels of Sb form a band edge, spin–orbit coupling mixes them, which can shrink the spread between polarisations.", "The onsets share the error of HSE06's gap. In our tests on 31 oxides and halides of Zn, Cd, Ga, In, Ge, Sn or Sb, HSE06's gap was nearly always narrower than the measured one, by 0.55 eV on average.", "Coordinates of k are in the reciprocal axes of the conventional cell.", "The remaining notes are on the crystal's structure and ground state.", "The gap in r²SCAN+rVV10 is typically 20 to 30% too narrow, by our tests."], "structure": {"cell": {"a": 10.525, "b": 4.112, "c": 7.404, "beta": 115.35}, "sites": [["Sb", "4i", 0.2122, 0, 0.3046], ["O", "4i", 0.2876, 0, 0.6029], ["Cl", "4i", 0.0367, 0, 0.7743]], "relaxed_in": "r²SCAN+rVV10", "starting_structure": "a calculated one from the Alexandria database"}, "values": {"refractive_index_at_long_wavelengths": 1.98, "electronic_permittivity": 3.92, "refractive_index_at_589_nm": 2.05, "refractive_index_at_589_nm_by_polarisation": {"at 5° from c": 1.9, "along b": 2.06, "nearly perpendicular to the bc plane": 2.17}, "birefringence_at_long_wavelengths": 0.221, "birefringence_at_589_nm": 0.266, "abbe_number": 20, "onset_of_direct_absorption_at_1_per_μm_eV": 4.02, "onset_above_band_gap_eV": 0.08, "onset_of_direct_absorption_at_10_per_μm_eV": 4.45, "direct_absorption_at_589_nm_per_μm": 0, "efficiency_of_an_ideal_solar_cell_0.5_μm_thick_by_direct_absorption_percent": 0.0}, "ground_state": {"method": "r²SCAN+rVV10", "program": "dft", "energy_above_hull_meV_per_atom": 53, "magnetic_order": "none"}, "notes_on_the_results": {"notes": ["Every transition is moved up by 0.63 eV, which makes the least direct gap 4.02 eV, as in HSE06. The band gap in HSE06 is 3.94 eV, and without phonons nothing is absorbed between the two.", "The transition across r²SCAN+rVV10's least direct gap, at a point near k = (1.03, 0, −0.17), is allowed: its Kane energy 2|p|²/m is 2.46 eV, as a mean over polarisations.", "Some polarisation reaches 1 per μm at 4.02 eV, and at 4.83 eV all of them do, a spread of 0.81 eV. The first polarisation lies along a and the last along c, 66° apart.", "Up to 11 eV, the mean ε₂, smoothed by 0.1 eV, has peaks of 3.1 at 4.9 eV, 5.0 at 6.0 eV and 4.9 at 7.4 eV.", "The remaining notes are on the crystal's structure and ground state.", "The crystal lies 53 meV per atom above another structure of this formula, one from the Materials Project in space group P2_1/c, whose strongest bonds, judged by their lengths, form a three-dimensional network."]}, "run_times": {"this_property": ["HSE06 single point with band energies (6 atoms, 36 k-points, bands at 5 k-points): 9 s on 16 vCPUs (Intel Xeon).", "r²SCAN+rVV10 single point with independent-particle optics (6 atoms, 108 k-points, 56 bands, k·p interpolation between the k-points): 40 s on 4 vCPUs (Intel Xeon).", "r²SCAN+rVV10 single point with independent-particle optics (6 atoms, 108 k-points, 1 k-point for the optics, 13 empty bands): 28 s on 4 vCPUs (Intel Xeon).", "Together these used 6.9 vCPU-minutes."]}}